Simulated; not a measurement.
{"formula": "ScTi2", "space_group": "Cmcm", "property": "optical response and colour of a metal", "method": {"name": "r²SCAN", "program": "dft", "known_error": "In our tests on 21 metals, its reflectance near 633 nm missed the measured one by 4 percentage points in the median, but by 19 to 28 in copper, TiN and AuAl₂, and in an earlier test by 38 in VN."}, "notes": ["The spectrum is that of independent particles, without local fields or spin–orbit coupling. The free electrons' damping isn't calculated, but taken as 0.1 eV. The transitions between bands are smeared by 0.1 eV, and their lifetimes, which would smooth peaks and dips, are left out.", "A reflectance is a flat surface's at normal incidence, and the colour is that of its mirror reflection in daylight. They and ε are means over polarisations. The film is free-standing and has that mean ε, and the sunlight is AM1.5G. The sphere is far smaller than the wavelength, and a value for a range is a mean over photon energy.", "These are the figures of the magnetic order that is given, and can change much with that order. The plasma energy and colour can be far off if the moments are false.", "The lowest plasmon is taken as the first energy at which ε₁ rises through zero with an ε₂ under 2, or under 5 if that zero is sharp. The strongest peak of energy loss can lie far higher. Over 8 eV ε₁ often grazes zero, so the plasmon can be many eV wide, and another zero could have counted. Its energy hasn't been tested against measurement."], "caution": "The crystal's structure or ground state is in some doubt; see the notes after the results.", "values": {"unscreened_plasma_energy_of_free_electrons_eV": 1.65, "least_unscreened_plasma_energy_over_polarisations_eV": 0.7, "polarisation_of_plasmon_and_onset": "along c", "lowest_plasmon_eV": 8.35, "interband_onset_eV": null, "reflectance_percent": {"450 nm": 57, "550 nm": 55, "633 nm": 55, "650 nm": 56}, "permittivity_at_633_nm": {"ε1": 2.4, "ε2": 24}, "interband_ε2": {"0.5 eV": 52, "0.75 eV": 45, "1 eV": 33, "1.25 eV": 31, "1.5 eV": 30, "2 eV": 24, "3 eV": 14, "5 eV": 5.6}, "colour_CIELAB": {"L*": 79, "a*": -1, "b*": -1, "C*": 2}, "sunlight_absorbed_by_an_opaque_piece_percent": 43, "daylight_through_a_10_nm_film_percent": 19, "width_of_hyperbolic_range_eV": 0.0, "absorption_of_a_small_sphere_in_water_um2_per_um3": {"400 to 700 nm": 13, "700 to 1350 nm": 4.1}, "mean_interband_ε2_from_800_to_2500_nm": 36}, "structure": {"cell": {"a": 9.68, "b": 5.122, "c": 4.778}, "sites": [["Sc", "4c", 0, 0.1948, 0.25], ["Ti", "8g", 0.1823, 0.6677, 0.25]], "relaxed_in": "r²SCAN", "starting_structure": "a calculated one from the Open Quantum Materials Database"}, "ground_state": {"method": "r²SCAN", "program": "dft", "energy_above_hull_meV_per_atom": 58, "magnetic_order": "antiferromagnetic"}, "notes_on_the_results": {"notes": ["The free electrons' plasma energy is 1.65 eV (0.7 along a, 1.2 along b and 2.5 along c). The plasmon is given for light polarised along c, where the crystal conducts best. That polarisation's ε₁ first rises through zero at 0.41 eV, but with an ε₂ of 51 that is too damped to count as a plasmon. The lowest zero that is sharp, or has little loss, is the plasmon at 8.35 eV. By axis, the lowest plasmons are: none under 8 eV along a, 6.38 eV along b and none under 8 eV (a zero at 0.41 eV is too damped) along c.", "Up to 8 eV, the mean ε₂ of the transitions between bands has a local peak of 5.9 at 6.8 eV. For light polarised along c, the ε₂ of the transitions between bands is already over 1 at 0.3 eV, the lowest energy that is looked at, so no onset is given. A clear window, in which it stays under 1 just above the plasmon, is looked for only where the plasmon lies under 5 eV.", "At 633 nm, depending on the polarisation, it reflects 53% along a, 56% along b and 56% along c, a contrast of 2 points by the unrounded values.", "The absorption of a small sphere of it in water has no strong, clear peak between 0.5 and 5 eV, but rises to 84 μm² per μm³ by 5 eV. The sphere's plasmon needs ε₁ near −3.5 and a small ε₂.", "From 6.38 eV to 6.77 eV, ε₁ is negative for one polarisation and positive for another, and that is the widest of several such stretches. But to count as hyperbolic it has to be larger in size than ε₂ in both, and no such range is 0.05 eV wide. Within that stretch it comes nearest at 6.69 eV, where ε is −0.80 + 5.3i along a, 0.81 + 5.1i along b and −0.47 + 5.4i along c.", "The remaining notes are on the crystal's structure and ground state.", "Only some starts reach its moments, and DFT often gives such a metal moments that the real one lacks, so this one's may not be real."]}, "run_times": {"this_property": ["r²SCAN single point with independent-particle optics (6 atoms, 768 k-points, 384-point k-mesh for the optics, 101 bands, k·p interpolation between the k-points, spin-polarised): 2.9 min on 4 vCPUs (AMD EPYC)."]}}